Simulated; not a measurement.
{"property": "XPS core-level shifts at a defect", "host": "monoclinic ZrO₂", "formula": "ZrO2", "space_group": "P2_1/c", "defect": "Bi on a site of Zr", "symbol": "Bi_Zr(+1)", "charge": 1, "series": ["Core-level shifts of Bi in monoclinic ZrO₂", "Core-level shifts of the host's atoms around a guest on a site of Zr in monoclinic ZrO₂"], "method": "Every value is calculated by DFT, and not measured, in the plane-wave PAW program VASP 6.6.1. The cell has 144 sites, on a lattice from r²SCAN in our DFT code, with one mean-value k-point, a cutoff of 410 eV and the PAW files Bi_d, O and Zr_sv. The start is the lowest state of this charge in an earlier search of many sites, shapes and spins, in r²SCAN and HSE06. Its relaxation is in the meta-GGA r²SCAN, as a closed shell. That state's bonds, charges and core levels are used to choose at most three atoms, within 5.5 Å of the defect. On that structure, r²SCAN, the screened hybrid HSE06 and the GGA PBEsol give each one's binding energy as the difference of two total energies (ΔSCF), without and with a whole core hole. Its electron leaves the cell, the valence electrons relax, and the atoms and the other core electrons are held. The hole has no spin, and there is no spin–orbit coupling. Such an energy holds a constant of the PAW file, so only its shift is given, from a reference in the same supercell. Our own code aligns each cell with the perfect one by its far atoms' core levels, and takes out the potential of a charged defect's images, as Kumagai and Oba's point charges (Phys. Rev. B 89, 195205) in the crystal's calculated static permittivity. Bader charges are from critic2, with the smooth valence density summed in the whole density's basins, so they can differ from all-electron ones. The warm-ups start from neutral atoms' density, which in a charged cell draws a harmless warning from VASP's mixer (BRMIX).", "definitions": "A positive shift is to a higher binding energy. It's that between two peaks of one sample, with one Fermi level, in the limit of few defects. A defect that moves the Fermi level also moves all the peaks together, which isn't counted. A charged defect's own potential is counted, with no screening by free carriers or by a nearby defect of the other sign. The initial-state part is from the Kohn–Sham core level in the ground state, and the screening part is the rest, which is negative where the electrons screen the hole better than at the reference. The final state is the one that an SCF with a closed shell reached, and there are no satellites, widths or intensities. Few atoms lie beside a dilute defect, so a shift doesn't show that its peak could be seen. A small v is a vacancy.", "lab_check": "This method missed its lab check, whose mark was a mean miss of 25%. On 36 shifts of a host's atom with one or two known bonds changed, r²SCAN's mean miss was 0.63 eV, or 56% of the measured shifts' mean size (59% in HSE06 and 52% in PBEsol). Of the 34 that were measured at 0.3 eV or more, it gave 33 the right sign and 1 almost no shift, but it gave the smaller shift of Si–H in silicon the wrong sign. All are lines of O, C, Si, Ge or As, so no metal's line was checked, and none was measured at a lone defect in a bulk crystal. They are of the same bond at a surface, at an interface or in a film, where its strain, screening and charge differ. Our shift was too large in 13 of the 14 where our defect was charged (mostly O–H), and too small in 15 of the 22 where it was neutral. On 6 shifts between two forms of a guest, mostly in heavily doped or implanted samples, r²SCAN's mean miss was 2.55 eV (89%), with every sign right. Most of that miss is from two shifts in SiO₂ between forms of opposite charge, which it made about 2.5 times too large.", "known_error": "In our tests in r²SCAN, a cell about twice as large moved 35 shifts at 16 charged defects by a mean 0.02 eV (1.5% of their mean size) and at most 0.08, and 12 shifts at 6 neutral ones by a mean 0.04 eV (6%) and at most 0.15, at a deep defect in silicon. A cutoff of 600 eV with harder PAW files for the light elements moved 20 shifts by a mean 0.01 eV (0.7%). Like atoms' core levels in the perfect cells differ by up to 0.04 eV, and mostly by under 0.01, so a shift of under 0.1 eV means little. Searching 47 defects again, with three times the random moves, found a state that was over 0.1 eV lower at 5 of their 154 stable charges (3%), all in oxides.", "notes": ["Bi's PAW file holds its 5s and 5p shells frozen. It wasn't tested, but in our tests on gas molecules such files made W's and Pt's 4f shifts 31 and 4% larger than all-electron ΔSCF's in PySCF."], "lines": [{"line": "Bi 4f", "atom": "Bi1", "which": "the defect's own Bi", "neighbours_in_r²SCAN": "7 O at 2.08 to 2.33 Å", "Bader_charge_in_r²SCAN_e": 2.6, "against": "the line of Bi_Zr(-1) in the same crystal", "note": "With the hole the lowest empty level lies only 0.15 eV in PBEsol above the highest filled one, at this k-point. So some charge may have fallen towards that hole, or another final state may lie close by, and this shift is less sure.", "shift_eV": {"r²SCAN": 1.35, "HSE06": 1.53, "PBEsol": 1.23}, "agreement_between_methods": "The three methods agree on the sign. They span 0.30 eV, or 22% of their mean size.", "parts_in_r²SCAN_eV": {"initial_state": 1.62, "screening": -0.27}, "alignment_and_images_included_in_r²SCAN_eV": 0.3, "reference_sites_in_r²SCAN": [{"neighbours": "7 O at 2.18 to 2.49 Å", "Bader_charge_e": 2.03}]}, {"line": "O 1s", "atom": "O4", "which": "the O whose bonds the defect changes most, or one of several such, which is on or near a site of its own, 2.1 Å from the nearest part of the defect", "neighbours_in_r²SCAN": "1 Bi at 2.14 Å and 3 Zr at 2.21 to 2.31 Å", "Bader_charge_in_r²SCAN_e": -1.25, "against": "the line of O on the same kind of site in the perfect crystal", "shift_eV": {"r²SCAN": 0.41, "HSE06": 0.46, "PBEsol": 0.37}, "shift_from_the_mean_line_of_all_its_sites_eV": {"r²SCAN": 0.63, "HSE06": 0.71, "PBEsol": 0.59}, "agreement_between_methods": "The three methods agree on the sign. They span 0.09 eV, or 22% of their mean size.", "parts_in_r²SCAN_eV": {"initial_state": 0.79, "screening": -0.38}, "alignment_and_images_included_in_r²SCAN_eV": 0.19, "reference_sites_in_r²SCAN": [{"is_this_atom's": true, "share": 0.5, "neighbours": "4 Zr at 2.15 to 2.27 Å", "Bader_charge_e": -1.36, "shift_from_the_mean_eV": 0.22}, {"share": 0.5, "neighbours": "3 Zr at 2.05 to 2.16 Å", "Bader_charge_e": -1.3, "shift_from_the_mean_eV": -0.22}]}, {"line": "Zr 3d", "atom": "Zr10", "which": "of the Zr at and around the defect, the one with the largest initial-state shift, which is on or near a site of its own, 3.5 Å from the nearest part of the defect", "neighbours_in_r²SCAN": "7 O at 2.05 to 2.30 Å", "Bader_charge_in_r²SCAN_e": 2.67, "against": "the line of Zr in the perfect crystal", "shift_eV": {"r²SCAN": 0.22, "HSE06": 0.23, "PBEsol": 0.2}, "agreement_between_methods": "The three methods agree on the sign. They span 0.03 eV, or 14% of their mean size.", "parts_in_r²SCAN_eV": {"initial_state": 0.22, "screening": 0.0}, "alignment_and_images_included_in_r²SCAN_eV": 0.19, "reference_sites_in_r²SCAN": [{"neighbours": "7 O at 2.05 to 2.27 Å", "Bader_charge_e": 2.66}]}], "structure_in_r²SCAN": {"shape": "One Bi lies on a 7-fold site of Zr, with 7 O at 2.08 to 2.33 Å.", "largest_force_eV_per_Å": 0.03, "triplet_above_the_closed_shell_at_this_structure_and_k_point_eV": 2.13, "nearest_and_most_shifted_atoms": {"columns": "atom, x, y and z (Å from the defect's middle), Bader charge (e), and initial-state shift (eV; Bi 4f, O 1s and Zr 3d) from its own site in the perfect crystal, or for one of the defect's own atoms from its reference", "rows": ["Bi1 0.000 0.000 0.000 +2.60 +1.62", "O2 -1.758 1.074 -0.276 -1.22 +0.74", "O3 -1.165 -1.543 0.771 -1.22 +0.67", "O4 0.688 1.439 1.430 -1.25 +0.79", "O5 -0.765 -0.703 -1.889 -1.24 +0.55", "O6 1.581 -1.144 -0.944 -1.27 +0.61", "O7 1.097 1.532 -1.192 -1.29 +0.55", "O8 1.165 -1.090 1.700 -1.30 +0.31", "Zr9 -2.522 0.414 -2.215 +2.66 +0.16", "Zr10 0.453 -2.237 -2.625 +2.67 +0.22", "Zr11 2.290 2.607 0.445 +2.67 +0.18", "Zr12 -0.408 -2.214 2.695 +2.67 +0.12", "Zr13 2.716 0.416 -2.206 +2.66 +0.16", "Zr14 2.272 -2.667 0.466 +2.66 +0.15", "O15 3.447 1.088 -0.289 -1.30 +0.18", "Zr16 1.842 0.401 3.105 +2.66 +0.13", "O17 -4.027 1.542 -1.183 -1.34 +0.24"]}, "references": {"Bi_Zr(-1)": "One Bi lies on a 7-fold site of Zr, with 7 O at 2.18 to 2.49 Å."}, "primitive_cell_Å": ["5.1534 0.0000 -0.0098", "0.0000 5.2249 0.0000", "-0.8617 0.0000 5.2606"], "supercell_matrix": [[-1, -2, -1], [1, -2, 1], [-2, 1, 1]], "nearest_image_Å": 12.5}, "run_times": ["r²SCAN relaxation in VASP, with core levels and a triplet's single point, 2 runs (144 atoms): 1,310 to 1,823 s each on 16 vCPUs (AMD EPYC, Intel Xeon).", "r²SCAN relaxation of the perfect cell in VASP, with core levels and Bader charges (144 atoms): 405 s on 16 vCPUs (AMD EPYC).", "r²SCAN single point in VASP, and its Bader charges in critic2, 3 runs (144 atoms): 254 to 323 s each on 16 vCPUs (AMD EPYC, Intel Xeon).", "r²SCAN single points without a core hole and with each, in VASP, from a semilocal warm-up, 4 runs (144 atoms): 484 to 956 s each on 16 vCPUs (AMD EPYC).", "HSE06 single point without a core hole, in VASP, from a semilocal warm-up, 3 runs (144 atoms): 890 to 1,351 s each on 16 vCPUs (AMD EPYC).", "HSE06 single point with a core hole, in VASP, from a semilocal warm-up, 7 runs (144 atoms): 946 to 1,304 s each on 16 vCPUs (AMD EPYC, Intel Xeon).", "PBEsol single points without a core hole and with each, in VASP, from a semilocal warm-up, 4 runs (144 atoms): 239 to 523 s each on 16 vCPUs (AMD EPYC, Intel Xeon).", "PBEsol single point without a core hole, in VASP, from a semilocal warm-up (144 atoms): 140 s on 16 vCPUs (AMD EPYC)."]}